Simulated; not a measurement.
{"formula": "Ag2HgO2", "space_group": "P4_32_12", "property": "electric field gradients and quadrupole couplings", "method": {"name": "r²SCAN", "program": "dft", "known_error": "These runs use's own PAW data, which differ from the ground state's."}, "notes": ["The gradients are for atoms at rest. Vzz is the tensor's principal value of largest size. A coupling is the size of eQVzz/h, for the isotope's tabulated quadrupole moment Q (Stone, IAEA, INDC(NDS)-0833, 2021).", "Spin–orbit coupling is left out, which can move the gradients at and beside Hg. In our tests it moved some heavy elements' by next to nothing, and Bi's in Bi₂Se₃ by over half.", "We haven't compared a gradient at Hg with measurement, so the known error doesn't cover it.", "The remaining notes are on the crystal's structure and ground state.", "r²SCAN puts Cu's and Ag's filled d levels too high, so such a compound's gap is typically 0.8 to 1.5 eV too narrow, and can close."], "structure": {"cell": {"a": 6.222, "c": 8.371}, "sites": [["Ag", "8b", 0.0015, 0.2456, 0.1221], ["Hg", "4a", 0.7888, 0.7888, 0], ["O", "8b", 0.1233, 0.2519, 0.7334]], "relaxed_in": "r²SCAN", "starting_structure": "a measured one from the Crystallography Open Database"}, "values": {"sites": {"Ag": {"Vzz_1e21_V_per_m2": -18.3, "asymmetry": 0.1}, "Hg": {"Vzz_1e21_V_per_m2": -49.1, "asymmetry": 0.27, "Vzz_axis": "towards a neighbouring O", "isotope": "201Hg", "quadrupole_coupling_size_MHz": 459, "highest_NQR_line_MHz": 232}, "O": {"Vzz_1e21_V_per_m2": 7.89, "asymmetry": 0.4, "isotope": "17O", "quadrupole_coupling_size_MHz": 4.88, "highest_NQR_line_MHz": 1.42}}}, "ground_state": {"method": "r²SCAN", "program": "dft", "energy_above_hull_meV_per_atom": 0, "magnetic_order": "none"}, "run_times": {"this_property": ["r²SCAN single point with electric field gradients (20 atoms, 108 k-points): 30 s on 4 vCPUs (Intel Xeon)."]}}